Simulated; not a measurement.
{"formula": "HfVCr4", "space_group": "F-43m", "property": "plasma frequency and Fermi velocity", "method": {"name": "r²SCAN", "program": "The DFT code and BoltzTraP2 26.3.1", "known_error": "In our tests on 28 metals, its plasma frequencies missed the measured ones by 13% in the median and were mostly too high, most of all in the magnets Fe and FeSn, at 1.7 and 2.6 times the measured."}, "notes": ["BoltzTraP2 interpolated the bands from 104 irreducible k-points. The sums over the Fermi surface are at 300 K, without spin–orbit coupling. The plasma frequency is Drude's, unscreened. All electrons are taken to have one mean free path λ, which isn't calculated. Correlations that make electrons heavier are left out.", "The remaining notes are on the crystal's structure and ground state.", "r²SCAN puts the magnetic metals Cr, Fe and Co too low in energy beside many of their compounds, so one that has been made can seem unstable, most of all where that element is among its competing phases."], "structure": {"cell": {"a": 6.868}, "sites": [["Hf", "4a", 0, 0, 0], ["V", "4c", 0.25, 0.25, 0.25], ["Cr", "16e", 0.6246, 0.6246, 0.6246]], "relaxed_in": "r²SCAN", "starting_structure": "a calculated one from the Alexandria database"}, "values": {"plasma_frequency_eV": 4.44, "rms_fermi_velocity_1e5_m_per_s": 4.22, "resistivity_times_mean_free_path_1e-16_ohm_m2": 10.9}, "ground_state": {"method": "r²SCAN", "program": "dft", "energy_above_hull_meV_per_atom": 171, "magnetic_order": "none"}, "notes_on_the_results": {"notes": ["On their own k-mesh, these sums have 0.57 states per eV and atom at the Fermi level."]}, "run_times": {"this_property": ["r²SCAN single point with band energies, 3 runs (6 atoms, 8×8×8 k-mesh): from 12 s (bands at 45 k-points) to 32 s (bands at 320 k-points) on 4 vCPUs (Intel Xeon), summing to 60 s.", "BoltzTraP2, band interpolation and Boltzmann transport, 2 runs (6 atoms, 8 bands): 8 s (104 irreducible k-points) and 10 s (45 irreducible k-points) on 4 vCPUs (AMD EPYC).", "Together these used 5.2 vCPU-minutes."]}}